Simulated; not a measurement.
{"series": "CH3N(CH3)CHCH(CH3)O*, on the clean faces of conductors", "what_changes": "the face", "about": "These values are gathered from the members' own records, and the series may have further members that aren't given here. A pair of members is compared in the methods that have both. The methods disagree on it if two put it in opposite orders, each by more than any stated margin, and it's otherwise too close to tell if one is within that margin. Signs are counted likewise. A percentage is null where the mean size is within the margin. Agreement between methods doesn't show that they're right.", "quantities": [{"quantity": "the energy of 5 CH4(g) + H2O(g) + NH3(g) → CH3N(CH3)CHCH(CH3)O* + 7 H2(g), in eV", "methods_and_checks": ["Plane-wave PAW DFT. rev-vdW-DF2 made the structures and vibrations, from starts that learned potentials proposed, and r²SCAN+rVV10, optB88-vdW and RPBE are single points on those structures. optB88-vdW is close kin to rev-vdW-DF2, so their agreement shows little, and RPBE has no dispersion, so it binds large fragments too weakly. A star marks what is adsorbed. Each fragment is alone in its cell on a clean face, where a film that grows is crowded and rough. Energies are electronic, with no zero-point energy unless they say so. Against 9 binding energies of H, O and small molecules on Ru, Rh and Ir, derived from measurements, the mean absolute error was 0.33 eV (29% of the mean size) in rev-vdW-DF2, 0.49 (43%) in r²SCAN+rVV10, 0.33 (29%) in optB88-vdW and 0.29 (25%) in RPBE. In rev-vdW-DF2, all of them were too strong. RPBE's error is mostly that of NH₃ and two alkanes, which it binds too weakly or not at all. In rev-vdW-DF2, 7 differences between them of over 0.2 eV (0.61 on average) were 25% off, and 100% had the right sign. So rev-vdW-DF2 missed our pass mark (0.2 eV and 25%, with differences under 50% off and 85% right in sign). Trends between faces are barely tested. No measured case had a halogen, a precursor or a large ligand, or was on Mo or a compound."], "members": [{"member": "NiSi(111)", "rev-vdW-DF2": 2.69, "r²SCAN+rVV10": 3.0, "optB88-vdW": 2.53, "RPBE": 5.36}, {"member": "NiSi₂(111)", "rev-vdW-DF2": 3.52, "r²SCAN+rVV10": 3.97, "optB88-vdW": 3.33, "RPBE": 5.77}], "agreement": {"margin": 0.05, "all methods but RPBE": {"on_each_member's_sign": {"agree": 2, "disagree": 0}, "on_each_pair's_order": {"agree": 1, "disagree": 0}}, "all methods": {"on_each_member's_sign": {"agree": 2, "disagree": 0}, "on_each_pair's_order": {"agree": 1, "disagree": 0}}, "r²SCAN+rVV10 against rev-vdW-DF2": {"on_each_member's_sign": {"agree": 2, "disagree": 0}, "on_each_pair's_order": {"agree": 1, "disagree": 0}, "mean_difference": 0.38, "mean_absolute_difference_as_percent_of_the_mean_size": 12.2, "mean_absolute_difference_in_changes_between_members_as_percent_of_their_mean_size": 16.9}, "optB88-vdW against rev-vdW-DF2": {"on_each_member's_sign": {"agree": 2, "disagree": 0}, "on_each_pair's_order": {"agree": 1, "disagree": 0}, "mean_difference": -0.175, "mean_absolute_difference_as_percent_of_the_mean_size": 5.6, "mean_absolute_difference_in_changes_between_members_as_percent_of_their_mean_size": 3.6}, "RPBE against rev-vdW-DF2": {"on_each_member's_sign": {"agree": 2, "disagree": 0}, "on_each_pair's_order": {"agree": 1, "disagree": 0}, "mean_difference": 2.46, "mean_absolute_difference_as_percent_of_the_mean_size": 79.2, "mean_absolute_difference_in_changes_between_members_as_percent_of_their_mean_size": 50.6}}}]}